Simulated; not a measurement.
{"formula": "Mg3In", "space_group": "P6_3/mmc", "property": "Raman spectrum", "method": {"name": "harmonic modes at Γ, from force constants by perturbation theory in r²SCAN", "program": "The DFT code, with our own scripts for the modes and their symmetries", "known_error": "In our tests on 8 metals, half of 23 measured Raman lines were met within 2.1%, but three were 13 to 15% off."}, "notes": ["The lines' areas aren't calculated.", "The k-points can move a metal's low modes far: in our tests a denser mesh raised one by half in one metal, and made a large imaginary one real in another."], "caution": "Some of these results are doubtful; see the notes after them.", "values": {"lines_allowed_by_symmetry": 5, "strongest_line_cm-1": null, "strongest_line_percent_of_area": null, "strongest_line_efficiency_1e-9_per_cm_per_sr": null, "total_efficiency_1e-9_per_cm_per_sr": null, "lines": [{"frequency_cm-1": 81, "symmetry": "E2g", "kinetic_energy_and_motion": "In 95%"}, {"frequency_cm-1": 126, "symmetry": "E2g", "kinetic_energy_and_motion": "Mg 99%"}, {"frequency_cm-1": 131, "symmetry": "E1g", "kinetic_energy_and_motion": "Mg 100%"}, {"frequency_cm-1": 231, "symmetry": "E2g", "kinetic_energy_and_motion": "Mg 95%"}, {"frequency_cm-1": 254, "symmetry": "A1g", "kinetic_energy_and_motion": "Mg 100%"}], "optical_modes_by_where_symmetry_allows_them": {"Raman": "A1g + E1g + 3E2g", "infrared": "A2u + 2E1u", "neither Raman nor infrared": "A2g + 2B1g + B1u + B2u + E2u"}}, "structure": {"cell": {"a": 6.3, "c": 5.172}, "sites": [["Mg", "6h", 0.8329, 0.6658, 0.25], ["In", "2c", "1/3", "2/3", 0.25]], "relaxed_in": "r²SCAN", "starting_structure": "a calculated one from the Materials Project"}, "ground_state": {"method": "r²SCAN", "program": "dft", "energy_above_hull_meV_per_atom": 0, "magnetic_order": "none"}, "notes_on_the_results": {"notes": ["In r²SCAN the crystal has no gap, so any laser would be in resonance.", "A separate calculation of its harmonic spectrum, by frozen waves, found no imaginary mode at its own wavevectors."]}, "run_times": {"this_property": ["r²SCAN DFPT Γ-point phonons with their ground state (8 atoms, 640 k-points): 4.0 min on 16 vCPUs (Intel Xeon)."]}}